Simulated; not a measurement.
{"formula": "K2Pb3I8", "space_group": "C2/m", "property": "orbital make-up of the electronic states", "method": {"name": "r²SCAN+rVV10, with Löwdin's projections of the states", "program": "our DFT code", "known_error": "In our tests on 61 crystals, our DFT code and VASP agreed within 0.05 eV on a centre and 1 point on a share nine times in ten, but another choice of orbitals often changes a share by 10 to 60% of itself, and typically moves a centre by 0.1 eV, or by 0.3 for an early metal's d and 0.7 for a metal's p."}, "notes": ["Our DFT code projects the states on free atoms' orbitals, made orthogonal by Löwdin's method, and our own script averages over energy, so counts and shares are approximate.", "A shell's centre is the mean energy of the middle 80% of its filled states, over all its element's atoms, and its marks are the means around their 10% and 90% points. Its count includes its share of the bonds, so a formally empty shell has one too.", "Energies are from the valence-band top, and states are counted down to −17 eV. A shell may have gaps between its marks, so its centre is a mean and needn't be a level. Weight in a distant band can pull a mark far out, and the centre too.", "The shares of the highest filled and the lowest empty state are means over any states that are degenerate with them. Those within 0.3 eV can differ, since a flatter band nearby can outweigh that state.", "The rest of the states lies in shells that aren't named, such as most elements' outer s, or in no orbital, as between the atoms. Most metals' empty p shells aren't projected on, so their neighbours' counts and shares take in part of that weight.", "These states are calculated without spin–orbit coupling, which would split I 5p and Pb 6p.", "The remaining notes are on the crystal's structure and ground state.", "Without spin–orbit coupling, the gap in r²SCAN+rVV10 of a halide of Tl or Pb is typically about 10% too narrow.", "With spin–orbit coupling a gap in r²SCAN+rVV10 is usually too narrow, so it needn't be nearer the real one than the gap without."], "values": {"filled_shells": {"K 3p": {"electrons_per_atom": 6.0, "centre_eV": -12.94, "lower_mark_eV": -13.0, "upper_mark_eV": -12.9}, "Pb 6s": {"electrons_per_atom": 2.0, "centre_eV": -6.69, "lower_mark_eV": -8.4, "upper_mark_eV": -1.2}, "Pb 6p": {"electrons_per_atom": 1.6, "centre_eV": null, "lower_mark_eV": null, "upper_mark_eV": -1.5}, "I 5p": {"electrons_per_atom": 5.4, "centre_eV": -1.25, "lower_mark_eV": -2.5, "upper_mark_eV": -0.4}}, "shares_within_0.3_eV_of_the_valence_band_top_percent": {"I 5p": 86, "Pb 6s": 13, "the rest": 1}, "shares_within_0.3_eV_of_the_conduction_band_bottom_percent": {"Pb 6p": 72, "I 5p": 11, "the rest": 17}, "shares_of_the_highest_filled_state_percent": {"I 5p": 85, "Pb 6s": 14, "the rest": 1}, "shares_of_the_lowest_empty_state_percent": {"Pb 6p": 71, "I 5p": 8, "the rest": 21}}, "structure": {"cell": {"a": 17.211, "b": 9.186, "c": 7.991, "beta": 107.46}, "sites": [["K", "4i", 0.2563, 0, 0.8348], ["Pb", "2a", 0, 0, 0], ["Pb", "4h", 0, 0.2587, 0.5], ["I", "4i", 0.1155, 0, 0.4032], ["I", "4i", 0.3818, 0, 0.564], ["I", "8j", 0.1122, 0.2457, 0.9032]], "relaxed_in": "r²SCAN+rVV10", "starting_structure": "a calculated one from the Alexandria database"}, "ground_state": {"method": "r²SCAN+rVV10", "program": "our DFT code", "energy_above_hull_meV_per_atom": 31, "magnetic_order": "none"}, "notes_on_the_results": {"notes": ["Part of Pb 6p lies far down, among the s bands, which pull its lower mark down to −11.1 eV, and can pull its centre too, which comes out at −3.03 eV, so neither is given as a value.", "The highest energy at which K 3p holds most of the states is −12.89 eV, and the next band begins 0.75 eV above that."]}, "run_times": {"this_property": ["Our DFT code, r²SCAN+rVV10 single point with density of states (13 atoms, 36 k-points, 392-point k-mesh for the density of states): 46 s on 16 vCPUs (Intel Xeon)."]}}